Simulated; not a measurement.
{"step": "Zn(C2H5)2* → Zn(C2H5)* + C2H5*", "face": "Pt(111)", "about": "Part of a network of reactions for the thermal atomic layer deposition of Pt on itself. The slab was cut from the crystal at rev-vdW-DF2's lattice (a = 3.954 Å), and is 6.8 Å thick, with its lowest 50% of atoms held. In rev-vdW-DF2's tests of this slab with Cl, CO and an adatom, a finer k-mesh than the energies' moved an energy of adsorption by up to 0.02 eV (1.5%), a wider cell (where the site was the same) by 0.03 eV (1.7%), and more held layers by 0.04 eV (2.7%), where the percentages are of those energies' mean size.", "method": "Plane-wave PAW DFT in our DFT code. rev-vdW-DF2 made the structures and vibrations, from starts that learned potentials proposed, and r²SCAN+rVV10, optB88-vdW and RPBE are single points on those structures. optB88-vdW is close kin to rev-vdW-DF2, so their agreement shows little, and RPBE has no dispersion, so it binds large fragments too weakly. A star marks what is adsorbed. Each fragment is alone in its cell on a clean face, where a film that grows is crowded and rough. Energies are electronic, with no zero-point energy unless they say so. The slab is Pt76, with its lowest 38 atoms held, in a cell of 1.29 nm² by 27.5 Å, with a dipole correction. Its k-mesh is 2×2 shifted for structures and 3×3 shifted for energies, which are extrapolated from a Gaussian smearing of 0.2 eV. Each energy had a search for lower electronic states. rev-vdW-DF2's also tested for a magnet, and the other methods have spin only where it found one. Wavenumbers are with the slab held still, so by the reduced mass the stretch of a bond to one of its atoms is too low, by up to about half where that atom is much the lighter. Reactants and products are each at their lowest found, and apart, from runs that aren't among those timed here. For a metal complex that any cycle doses, a whole silane, H2, O2, O3 and N2O, that is only among the forms in which it lands from the gas. Free molecules and solids were relaxed in rev-vdW-DF2 too, in cells and meshes of their own, and each method has one cutoff for them and the slab. Atoms count as bonded within 1.22 times the sum of their covalent radii plus 0.1 Å, and hollows of different stacking aren't told apart.", "search": "The learned potential PET-MAD began 36 scans and 80 guesses with the bonds half made, and refined the lowest. Another learned potential climbed from 32 copies of the lowest tops. A second search began from a low pose of Zn(C2H5)2* that DFT had relaxed, and DFT also tried pulling that apart. DFT tried 4 of the lowest paths, and a lower one may exist. Moves between sites and conformers are taken to be faster than the step. One calculator jumped between all these structures, which is the likely cause of any warning on its trajectory's energy.", "known_errors": ["Against 15 barriers of small molecules on Ru, Rh, Ir and NiAl, derived from measurements (three are those of functionals that match molecular beams, one of them RPBE), the mean absolute error was 0.41 eV (46% of the mean size) in rev-vdW-DF2, 0.50 (55%) in r²SCAN+rVV10, 0.35 (39%) in optB88-vdW and 0.16 (18%) in RPBE. On average rev-vdW-DF2 put the 7 from the gas 0.56 eV (77%) too low, the 5 splittings on the surface 0.29 eV (31%) too low and the 3 recombinations 0.28 eV (22%) too high. In rev-vdW-DF2, 29 differences between them of over 0.2 eV (0.87 on average) were 58% off, and 86% had the right sign. So rev-vdW-DF2 missed our pass mark (0.2 eV and 25%, with differences under 50% off and 85% right in sign). RPBE met it. Trends between faces are barely tested. No measured case had a halogen, a precursor or a large ligand, or was on Mo or a silicide.", "In all 26 whole reactions that were checked against tabulated enthalpies (of metal halides, carbonyls and RuO₄), all four methods put the way from the gaseous precursor to the film too far uphill, by a mean 1.6 to 1.9 eV a molecule (47% to 57% of the mean size). Their spread doesn't show this error, and how it's shared among the steps is unknown.", "A random 162 steps were searched again on PET-MAD alone, about three times as hard and from another seed. In rev-vdW-DF2 its top was over 0.1 eV lower (about 14% of a typical barrier) in 24, and that much higher in 11. Only 10 of the lower ones were converged saddles that lead to the products, and those were at most 0.5 eV lower.", "As a test of the program alone, VASP made r²SCAN+rVV10 single points on the same structures for 1099 steps of smaller fragments without spin. Its barriers differed from our DFT code's by a mean 0.004 eV (0.6% of their mean size), and by at most 0.03."], "outcome": "The top is a saddle that was converged on DFT's forces, with a negative curvature along its mode. DFT relaxations from its two sides gave the structures before and after it. Those could stop at 0.05 eV/Å, so either may be a shelf and no true minimum. The saddle's mode hardly changes the reacting Zn–C distance, so it's mainly another motion, such as a turn, a slide or an approach to the slab.", "top_above_the_reactants_eV": {"rev-vdW-DF2": 0.02, "r²SCAN+rVV10": 0.01, "optB88-vdW": 0.03, "RPBE": 0.04, "range": "0.03 eV, of values near zero (0.02 eV without RPBE)"}, "top_above_the_free_molecule_eV": {"rev-vdW-DF2": -1.55, "r²SCAN+rVV10": -1.93, "optB88-vdW": -1.62, "RPBE": -0.29, "range": "1.64 eV, 122% of their mean size (0.38 eV without RPBE)", "signs": "agree"}, "reaction_energy_eV": {"rev-vdW-DF2": -1.33, "r²SCAN+rVV10": -1.42, "optB88-vdW": -1.31, "RPBE": -1.36, "range": "0.11 eV, 8% of their mean size (0.11 eV without RPBE)", "signs": "agree"}, "rates": {"about": "By transition-state theory, at kT/h over the highest in free energy of the top and the two sides, with no tunnelling, diffusion or count of equivalent paths. Where two fragments meet, a constant is per site, and is to be multiplied by both coverages. The adsorbate's atoms vibrate harmonically on a rigid slab, with imaginary modes and those under 50 cm⁻¹ raised to that, which understates the entropy of what is loosely bound.", "°C": [200, 300, 400], "forward": {"rev-vdW-DF2_zero_point_change_to_the_top_eV": -0.01, "rev-vdW-DF2_prefactor_over_the_top_at_300_°C_per_s": "2.5e+12", "log10_rate_constant_per_s": {"rev-vdW-DF2": [12.3, 12.3, 12.3], "r²SCAN+rVV10": [12.4, 12.4, 12.4], "optB88-vdW": [12.2, 12.2, 12.3], "RPBE": [12.0, 12.1, 12.2], "range": [0.4, 0.3, 0.2], "range_without_RPBE": [0.2, 0.2, 0.1]}}, "backward": {"rev-vdW-DF2_zero_point_change_to_the_top_eV": -0.04, "rev-vdW-DF2_prefactor_over_the_top_at_300_°C_per_s": "2.5e+12", "log10_rate_constant_per_s": {"rev-vdW-DF2": [-1.5, 0.9, 2.7], "r²SCAN+rVV10": [-2.4, 0.2, 2.1], "optB88-vdW": [-1.4, 1.0, 2.7], "RPBE": [-2.1, 0.4, 2.2], "range": [1.0, 0.8, 0.6], "range_without_RPBE": [1.0, 0.8, 0.6]}}, "from_the_gas": {"about": "Of an ideal gas that is trapped at every collision, and then either leaves or takes this step, on 15 sites a nm².", "collisions_per_site_and_s_at_10_Pa": [7300.0, 6600.0, 6100.0], "log10_chance_per_collision": {"rev-vdW-DF2": [0.0, 0.0, 0.0], "r²SCAN+rVV10": [0.0, 0.0, 0.0], "optB88-vdW": [0.0, 0.0, 0.0], "RPBE": [-1.4, -1.7, -2.0], "range": [1.4, 1.7, 2.0], "range_without_RPBE": [0.0, 0.0, 0.0]}}}, "in_rev-vdW-DF2": {"apart": {"Zn(C2H5)2*": "Zn to 3 Pt", "Zn(C2H5)*": "Zn to 3 Pt", "C2H5*": "C to 1 Pt"}, "along_the_path": {"before": {"eV_against_the_top_on_the_structures_mesh": -0.02, "parting_Zn1–C2_Å": 2.07, "bonded": "Zn to 3 Pt"}, "top": {"eV_against_the_top_on_the_structures_mesh": 0.0, "parting_Zn1–C2_Å": 2.12, "bonded": "Zn to 3 Pt"}, "after": {"eV_against_the_top_on_the_structures_mesh": -1.25, "parting_Zn1–C2_Å": 3.55, "bonded": "Zn to 3 Pt; C to 1 Pt"}}, "at_the_top": {"bonds_to_the_slab_Å": {"Zn1–Pt(s)": [2.49, 2.54, 2.8]}, "own_bonds_Å": {"Zn1–C2": 2.12, "C2–C5": 1.5, "Zn1–C9": 2.03, "C9–C12": 1.51}, "bader_charge_e": 0.49, "bader_charges_e": {"Zn1": 0.68, "C2": -0.19, "C5": 0.03, "C9": -0.21, "C12": 0.03}, "work_function_eV": {"clean": 5.95, "with_it": 5.11}, "d_band_centre_of_the_bonded_atoms_when_clean_eV": -2.18, "largest_move_of_a_slab_atom_Å": 0.07, "wavenumbers_cm-1": "49i 27i 37 47 60 82 90 112 145 186 206 217 223 363 438 586 620 825 854 890 899 970 992 1046 1070 1176 1191 1341 1352 1398 1404 1409 1416 1424 1432 2871 2897 2911 2946 2960 2967 2988 2991 3024 3044", "structure_Å": "Zn1 0.00 0.00 2.03; C2 -0.15 -1.85 3.05; H3 -0.69 -2.63 2.51; H4 -0.79 -1.42 3.84; C5 1.24 -2.24 3.48; H6 1.19 -3.12 4.15; H7 1.77 -1.44 4.02; H8 1.86 -2.54 2.61; C9 0.02 1.43 3.47; H10 0.61 2.26 3.06; H11 0.59 0.93 4.27; C12 -1.38 1.82 3.87; H13 -1.99 0.95 4.20; H14 -1.36 2.52 4.72; H15 -1.92 2.31 3.05; Pt(s) -0.31 -1.48 0.05; Pt(s) -0.63 1.39 0.01; Pt(s) 1.95 0.24 0.04"}}, "doubts": ["Some of these results are doubtful; see the notes after them."], "notes_on_the_results": {"doubts": ["On PET-MAD the molecule broke as it landed in 111 of 112 tries, so it probably also has a faster way to split than this one."]}, "run_times": ["a search for a fragment's poses with the learned potential PET-MAD (91 atoms): 1,826 s on 16 vCPUs (AMD EPYC).", "a search for a step's saddles with the learned potential PET-MAD, 2 runs (91 atoms): 882 to 4,556 s each on 16 vCPUs (Intel Xeon).", "rev-vdW-DF2 search for a saddle and its ends in our DFT code, with the learned potential PET-MAD choosing the steps, 4 runs (91 atoms): 562 to 7,438 s each on 16 vCPUs (Intel Xeon).", "rev-vdW-DF2 relaxation of a slab in our DFT code (76 atoms): 85 s on 16 vCPUs (Intel Xeon).", "rev-vdW-DF2 single point on a slab in our DFT code, with a search for lower electronic states, 3 runs (76 to 91 atoms): 122 to 1,345 s each on 16 vCPUs (Intel Xeon).", "r²SCAN+rVV10 single point on a slab in our DFT code, with a search for lower electronic states, 2 runs (76 to 91 atoms): 468 to 477 s each on 16 vCPUs (AMD EPYC, Intel Xeon).", "optB88-vdW single point on a slab in our DFT code, with a search for lower electronic states, 2 runs (76 to 91 atoms): 224 to 346 s each on 16 vCPUs (Intel Xeon).", "RPBE single point on a slab in our DFT code, with a search for lower electronic states, 2 runs (76 to 91 atoms): 111 to 178 s each on 16 vCPUs (Intel Xeon).", "searches for saddles and their ends with a learned potential, and not DFT (91 atoms): 4 s on one shared H100.", "rev-vdW-DF2 relaxation of a held top in our DFT code, with the learned potential PET-MAD choosing the steps (91 atoms): 248 s on 16 vCPUs (Intel Xeon).", "rev-vdW-DF2 force constants of an adsorbate by finite differences in our DFT code, 3 runs (91 atoms): 997 to 1,487 s each on 16 vCPUs (Intel Xeon)."]}